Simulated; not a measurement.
{"formula": "Sc4Nb2Al3C3", "space_group": "C2/c", "property": "orbital make-up of the electronic states", "method": {"name": "r²SCAN, with Löwdin's projections of the states", "program": "our DFT code", "known_error": "In our tests on 61 crystals, our DFT code and VASP agreed within 0.05 eV on a centre and 1 point on a share nine times in ten, but another choice of orbitals often changes a share by 10 to 60% of itself, and typically moves a centre by 0.1 eV, or by 0.3 for an early metal's d and 0.7 for a metal's p."}, "notes": ["Our DFT code projects the states on free atoms' orbitals, made orthogonal by Löwdin's method, and our own script averages over energy, so counts and shares are approximate.", "A shell's centre is the mean energy of the middle 80% of its filled states, over all its element's atoms, and its marks are the means around their 10% and 90% points. Its count includes its share of the bonds, so a formally empty shell has one too.", "Energies are from the Fermi level, and states are counted down to −17 eV. A shell may have gaps between its marks, so its centre is a mean and needn't be a level. Weight in a distant band can pull a mark far out, and the centre too.", "Densities of states are of both spins, and are converged to about 5%, except beside narrow peaks and in dips. Those at the Fermi level are averaged over about 0.1 eV, so beside a steep edge they take in its tail.", "The rest of the states lies in shells that aren't named, such as most elements' outer s, or in no orbital, as between the atoms. Most metals' empty p shells aren't projected on, so their neighbours' counts and shares take in part of that weight.", "The d shell of Sc is wide enough to take in part of the neighbours' states, so its weight in the filled states and at the Fermi level can be too high."], "values": {"filled_shells": {"Sc 3d": {"electrons_per_atom": 1.8, "centre_eV": -2.03, "lower_mark_eV": null, "upper_mark_eV": -0.4}, "Nb 4d": {"electrons_per_atom": 4.0, "centre_eV": -2.73, "lower_mark_eV": null, "upper_mark_eV": -0.6}, "Al 3p": {"electrons_per_atom": 2.3, "centre_eV": -2.2, "lower_mark_eV": -5.8, "upper_mark_eV": -0.6}, "C 2p": {"electrons_per_atom": 3.3, "centre_eV": -3.02, "lower_mark_eV": -4.3, "upper_mark_eV": -1.7}}, "states_at_the_fermi_level_per_eV_per_atom": 0.49, "mean_states_per_eV_per_atom_in_ranges_from_the_fermi_level": {"−1.5 to 0 eV": 0.57, "−0.3 to 0 eV": 0.39, "0 to 0.3 eV": 0.47, "0 to 1.5 eV": 0.4}, "shares_at_the_fermi_level_percent": {"Sc 3d": 42, "Nb 4d": 26, "Al 3p": 18, "C 2p": 7, "the rest": 7}, "states_at_the_fermi_level_per_eV_per_atom_of_its_element": {"Sc 3d": 0.61, "Nb 4d": 0.76, "Al 3p": 0.36, "C 2p": 0.13}}, "structure": {"cell": {"a": 9.756, "b": 5.641, "c": 14.67, "beta": 103.27}, "sites": [["Sc", "8f", 0.1141, 0.0746, 0.0903], ["Sc", "8f", 0.2146, 0.0887, 0.4097], ["Nb", "8f", 0.0611, 0.4126, 0.9229], ["Al", "4e", 0, 0.867, 0.25], ["Al", "8f", 0.1413, 0.4429, 0.2487], ["C", "4c", 0.25, 0.25, 0], ["C", "8f", 0.0787, 0.2637, 0.4999]], "relaxed_in": "r²SCAN", "starting_structure": "a calculated one from the Open Quantum Materials Database"}, "ground_state": {"method": "r²SCAN", "program": "our DFT code", "energy_above_hull_meV_per_atom": 72, "magnetic_order": "none"}, "notes_on_the_results": {"notes": ["Part of Sc 3d lies far down, among the s bands, which pull its lower mark down to −6.5 eV, so that isn't given as a value.", "Part of Nb 4d lies far down, among the s bands, which pull its lower mark down to −7.1 eV, so that isn't given as a value.", "Within 1.5 eV of the Fermi level the density of states, per eV and atom and averaged over about 0.1 eV, is highest (0.89) at −0.85 eV. It stays above half of that from −1.23 to −0.43 eV. Within 1.5 eV of the Fermi level it is lowest (0.29) at +1.05 eV."]}, "run_times": {"this_property": ["Our DFT code, r²SCAN single point with density of states (24 atoms, 8×8×8 k-mesh, 14×14×14 k-mesh for the density of states): 3.1 min on 16 vCPUs (AMD EPYC)."]}}